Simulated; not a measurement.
{"formula": "LaCr(PO4)2", "space_group": "P-3", "property": "magnetocrystalline anisotropy and orbital moments", "method": {"name": "r²SCAN with spin–orbit coupling, in the projected form, by second variation", "program": "dft", "known_error": "On insulators with first-row d³ or high-spin d⁵ ions in our tests, it missed the measured anisotropy by up to 0.35 meV per magnetic atom. On eight of those in the DFT code, second variation missed by up to 0.13 meV, which was half of that crystal's measured value, and gave the wrong sign for one with a tiny anisotropy. r²SCAN has no unique form for spins that can tilt. On 60 random magnets with small cells, in the DFT code but with older PAW data and coarser k-meshes, the spin–orbit part in its multicollinear form, which we trust less, differed from the projected form's by a median of 21%, and had the other sign for 6. In the projected form, second variation came within 10% of self-consistent runs for 56 of the 58 of those that had both."}, "notes": ["These values belong to the calculated collinear order, which may well not be the real one, and another order would have others.", "The anisotropy is for 0 K, and includes the dipolar energy. We haven't tested the orbital moments against measurements.", "The remaining notes are on the crystal's structure and ground state.", "In our tests on oxides, the gap in r²SCAN with a U missed measured ones by 0.5 eV on average, and was about as often too wide as too narrow.", "r²SCAN+U can choose the wrong magnetic order, or give one to a crystal that really has none."], "caution": "Some of these results are doubtful; see the notes after them.", "values": {"anisotropy_constant_MJ_per_m3": -0.057, "anisotropy_energy_meV_per_magnetic_atom": -0.051, "easy_plane_at_right_angles_to": "c", "direction_is_clear_of_the_known_error": false, "field_that_turns_it_out_of_the_plane_T": 0.58, "spin_magnetisation_T": 0.24, "orbital_moments_μB": {"spins along c": {"Cr": -0.024}, "spins along a": {"Cr": -0.025}}}, "structure": {"cell": {"a": 4.886, "c": 6.914}, "sites": [["La", "1a", 0, 0, 0], ["Cr", "1b", 0, 0, 0.5], ["P", "2d", "1/3", "2/3", 0.2526], ["O", "2d", "1/3", "2/3", 0.0306], ["O", "6g", 0.0743, 0.3374, 0.3174]], "relaxed_in": "r²SCAN+U (U = 1 eV on Cr)", "starting_structure": "a calculated one from the Alexandria database"}, "ground_state": {"method": "r²SCAN+U", "program": "dft", "energy_above_hull_meV_per_atom": 21, "magnetic_order": "ferromagnetic", "kind_of_order_is_decided_in_this_method": false}, "notes_on_the_results": {"notes": ["Spin–orbit coupling is added to the collinear state by second variation. In r²SCAN the spin moments within atomic spheres are Cr 2.41 μB. This calculation leaves out the U, so its moments and gap differ from the ground state's. Without spin–orbit coupling, and on a rough k-mesh, the gap is about 3.5 eV.", "The spins come out lying in the plane at right angles to c. Along c they cost 0.051 meV per magnetic atom more, so K = −0.057 MJ/m³. In our tests on insulators semilocal functionals have missed by as much as this K, so which direction is easiest is in some doubt.", "In meV per magnetic atom, the energy along a less that along c is made of −0.041 from spin–orbit coupling in second variation and −0.010 from the dipolar fields between the atoms (without a sample's shape). Half the change in each element's spin–orbit energy is La −0.001, Cr −0.044, P +0.001, O +0.002. That splits what two elements cause together equally between them, and would add up to the first part if second order were exact.", "Orbital moments are means over a site's atoms, projected on orthogonalised (Löwdin) atomic orbitals, in second variation, and positive where parallel to the atom's spin.", "As a magnet it has no easy axis, and so no magnetic hardness.", "The dipolar part is summed over the spin density of the run without spin–orbit coupling. It leaves out each atom's field on itself, taking an atom to be all the points that lie nearest to it. With touching spheres as the atoms, it would be −0.016 meV per magnetic atom, in place of −0.010.", "In its projected form, r²SCAN sees the spin density only along the direction that is being tested, so a tilt of the spins away from that direction has no exchange field.", "The finest k-mesh has 648 points, with a smearing of 0.05 eV. The directions are compared by their free energies at that smearing. The PAW data and the cutoff, of 594 eV, are the defaults of the DFT code.", "The remaining notes are on the crystal's structure and ground state.", "The magnetic order is undecided, since the lowest states are too close to rank with confidence.", "The gap depends on the order: in r²SCAN+U and on the same k-points, another state, with opposed spins and no net moment, has a gap that is 0.13 eV wider."]}, "run_times": {"this_property": ["r²SCAN single point (12 atoms, 81 k-points, spin-polarised): 11 s on 4 vCPUs (Intel Xeon).", "NumPy and SciPy, dipolar sum over the spin density: 6 s on 4 vCPUs (Intel Xeon).", "r²SCAN single point with force-theorem magnetic anisotropy, continued from the converged state (12 atoms, 81 k-points, 648-point k-mesh for the non-self-consistent bands, spin-polarised): 80 s on 4 vCPUs (Intel Xeon).", "Together these used 6.5 vCPU-minutes."]}}